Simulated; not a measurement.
{"formula": "NaCaPaO4", "space_group": "Imma", "property": "electric field gradients and quadrupole couplings", "method": {"name": "r²SCAN", "program": "dft", "known_error": "In our tests on 74 crystals, 83 quadrupole couplings of various elements lay typically 10% from the measured ones, and within 25% four times in five, though small ones can be far off."}, "notes": ["The gradients are for atoms at rest. Vzz is the tensor's principal value of largest size. A coupling is the size of eQVzz/h, for the isotope's tabulated quadrupole moment Q (Stone, IAEA, INDC(NDS)-0833, 2021). A site's number counts its element's sites in the structure's order. The gradients are calculated with harder PAW data than usual, which can change the gradients at elements other than Pa by about a tenth.", "Spin–orbit coupling is left out, which can move the gradients at and beside Pa. In our tests it moved some heavy elements' by next to nothing, and Bi's in Bi₂Se₃ by over half.", "The remaining notes are on the crystal's structure and ground state.", "Few compounds of Pa have been made, so a missing competing phase is likelier than usual.", "Where empty 5f levels set the gap, that in r²SCAN can be far narrower than a hybrid functional's, and we haven't tested it against measurement.", "With spin–orbit coupling a gap in r²SCAN is usually too narrow, so it needn't be nearer the real one than the gap without."], "caution": "Some of these results are doubtful; see the notes after them.", "structure": {"cell": {"a": 6.774, "b": 7.12, "c": 9.643}, "sites": [["Na", "4e", 0, 0.25, 0.6416], ["Ca", "4c", 0.25, 0.25, 0.25], ["Pa", "4a", 0, 0, 0], ["O", "8h", 0, 0.0257, 0.2149], ["O", "8i", 0.2048, 0.25, 0.0055]], "relaxed_in": "r²SCAN", "starting_structure": "a calculated one from the Alexandria database"}, "values": {"sites": {"Na": {"Vzz_1e21_V_per_m2": -0.152, "asymmetry": 0.89, "isotope": "23Na", "quadrupole_coupling_size_MHz": 0.382, "highest_NQR_line_MHz": 0.214}, "Ca": {"Vzz_1e21_V_per_m2": 2.91, "asymmetry": 0.97, "isotope": "43Ca", "quadrupole_coupling_size_MHz": 2.87, "highest_NQR_line_MHz": 0.552}, "Pa": {"Vzz_1e21_V_per_m2": -60.3, "asymmetry": 0.81, "Vzz_axis": "at 56° to its shortest bond (to O)"}, "O1": {"Vzz_1e21_V_per_m2": 0.58, "asymmetry": 0.91, "isotope": "17O", "quadrupole_coupling_size_MHz": 0.357, "highest_NQR_line_MHz": 0.096}, "O2": {"Vzz_1e21_V_per_m2": -1.26, "asymmetry": 0.73, "isotope": "17O", "quadrupole_coupling_size_MHz": 0.778, "highest_NQR_line_MHz": 0.215}}}, "ground_state": {"method": "r²SCAN", "program": "dft", "energy_above_hull_meV_per_atom": 72, "magnetic_order": "none"}, "notes_on_the_results": {"notes": ["Where the asymmetry is near 1, Vzz's sign and axis say little."]}, "run_times": {"this_property": ["r²SCAN single point with electric field gradients (14 atoms, 192 k-points, 800 eV cutoff): 2.1 min on 4 vCPUs (Intel Xeon)."]}}